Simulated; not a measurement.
{"formula": "BiNiTaO6", "space_group": "P4_2nm", "property": "Bader charges", "method": {"name": "r²SCAN+U (U = 2.4 eV on Ni), with Bader's analysis of the density", "program": "our DFT code", "known_error": "In our tests on over 100 crystals, our DFT code's and VASP's mean charges of an element differed by 0.01 e in the median, and by about 0.3 e at most, in perchlorates, where our DFT code's match a calculation with all the electrons."}, "notes": ["A Bader charge is not an oxidation state: in a salt it's usually smaller, and in an alloy it also counts how the atoms share the space.", "Our own script averages the atoms' charges, and gives any maximum of the density on a bond between two like atoms of a non-metal or metalloid to those atoms.", "The values leave out spin–orbit coupling.", "The remaining notes are on the crystal's structure and ground state.", "In our tests on oxides of divalent Mn or Ni, the gap in r²SCAN with a U was mostly too narrow, by up to 1.8 eV.", "r²SCAN+U can choose the wrong magnetic order, or give one to a crystal that really has none."], "values": {"mean_charges_e": {"Bi": 2.67, "Ni": 1.41, "Ta": 3.06, "O": -1.19}, "mean_basin_volumes_Å3": {"Bi": 12.4, "Ni": 9.0, "Ta": 9.1, "O": 12.9}}, "structure": {"cell": {"a": 4.785, "c": 9.419}, "sites": [["Bi", "2a", 0, 0, 0], ["Ni", "2a", 0, 0, 0.3305], ["Ta", "2a", 0, 0, 0.6623], ["O", "4c", 0.1908, 0.1908, 0.5063], ["O", "4c", 0.1938, 0.1938, 0.8244], ["O", "4c", 0.2036, 0.2036, 0.1674]], "relaxed_in": "r²SCAN+U (U = 2.4 eV on Ni)", "starting_structure": "a calculated one from the Alexandria database"}, "ground_state": {"method": "r²SCAN+U", "program": "our DFT code", "energy_above_hull_meV_per_atom": 60, "magnetic_order": "antiferromagnetic"}, "run_times": {"this_property": ["Our DFT code, r²SCAN+U single point with Bader charges (36 atoms, 96 k-points, spin-polarised): 2.3 min on 16 vCPUs (AMD EPYC)."]}}